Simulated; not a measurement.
{"formula": "Na3Ce5Cl18", "space_group": "P-6", "property": "electric field gradients and quadrupole couplings", "method": {"name": "r²SCAN+U (U = 1 eV on Ce)", "program": "dft", "known_error": "In our tests on 74 crystals, none a known magnet or with a U, 83 quadrupole couplings lay typically 10% from the measured ones, but small ones can be far off, and in four salts with nearly degenerate d orbitals Fe's Mössbauer splittings were mostly 1.6 to 3 times too large."}, "notes": ["The gradients are for atoms at rest. Vzz is the tensor's principal value of largest size. A coupling is the size of eQVzz/h, for the isotope's tabulated quadrupole moment Q (Stone, IAEA, INDC(NDS)-0833, 2021). A site's number counts its element's sites in the structure's order.", "Spin–orbit coupling is left out, which can move the gradients at and beside Ce. In our tests it moved some heavy elements' by next to nothing, and Bi's in Bi₂Se₃ by over half.", "The gradients are those of the magnetic state, whose order, uneven filling of the orbitals or slight distortion can give a site a gradient or an asymmetry that the structure's symmetry forbids. Where it makes a site's atoms differ, the largest is given. An NQR line leaves out the hyperfine field of that order, which would split it.", "The remaining notes are on the crystal's structure and ground state.", "In our tests on UO₂, CeO₂ and CeF₃, the gap in r²SCAN+U was about 1 to 3 eV too narrow (against the measured gaps in Chen and Kaltsoyannis, J. Phys. Chem. C 126, 11426, 2022; Lukens et al., Chemical Science, 2023; and Itoh et al., Journal of Luminescence, 2009).", "r²SCAN+U can choose the wrong magnetic order, or give one to a crystal that really has none."], "caution": "Some of these results are doubtful; see the notes after them.", "values": {"sites": {"Na1": {"Vzz_1e21_V_per_m2": 0.01, "asymmetry": 0.0, "isotope": "23Na", "quadrupole_coupling_size_MHz": 0.025, "highest_NQR_line_MHz": 0.012}, "Na2": {"Vzz_1e21_V_per_m2": 0.83, "asymmetry": 0.0, "isotope": "23Na", "quadrupole_coupling_size_MHz": 2.1, "highest_NQR_line_MHz": 1.05}, "Ce1": {"Vzz_1e21_V_per_m2": null}, "Ce2": {"Vzz_1e21_V_per_m2": null}, "Ce3": {"Vzz_1e21_V_per_m2": null}, "Cl1": {"Vzz_1e21_V_per_m2": -5.94, "asymmetry": 0.2, "Vzz_axis": "at right angles to c", "isotope": "35Cl", "quadrupole_coupling_size_MHz": 11.7, "highest_NQR_line_MHz": 5.91}, "Cl2": {"Vzz_1e21_V_per_m2": -4.34, "asymmetry": 0.48, "Vzz_axis": "at right angles to c", "isotope": "35Cl", "quadrupole_coupling_size_MHz": 8.58, "highest_NQR_line_MHz": 4.45}, "Cl3": {"Vzz_1e21_V_per_m2": 4.02, "asymmetry": 0.49, "Vzz_axis": "at 82° to its shortest bond (to Na)", "isotope": "35Cl", "quadrupole_coupling_size_MHz": 7.95, "highest_NQR_line_MHz": 4.13}, "Cl4": {"Vzz_1e21_V_per_m2": -3.4, "asymmetry": 0.81, "isotope": "35Cl", "quadrupole_coupling_size_MHz": 6.72, "highest_NQR_line_MHz": 3.71}}}, "structure": {"cell": {"a": 7.614, "c": 12.89}, "sites": [["Na", "1a", 0, 0, 0], ["Na", "2h", "1/3", "2/3", 0.2367], ["Ce", "1f", "2/3", "1/3", 0.5], ["Ce", "2g", 0, 0, 0.3304], ["Ce", "2i", "2/3", "1/3", 0.1584], ["Cl", "3j", 0.4272, 0.0578, 0], ["Cl", "3k", 0.0257, 0.7527, 0.5], ["Cl", "6l", 0.0286, 0.7476, 0.1744], ["Cl", "6l", 0.4209, 0.0545, 0.3358]], "relaxed_in": "r²SCAN+U (U = 1 eV on Ce)", "starting_structure": "a calculated one from the Materials Project"}, "ground_state": {"method": "r²SCAN+U", "program": "dft", "energy_above_hull_meV_per_atom": 8, "magnetic_order": "ferrimagnetic", "kind_of_order_is_decided_in_this_method": false}, "notes_on_the_results": {"notes": ["In 10²¹ V/m², Vzz comes out as −3.1 (asymmetry 0.00) at Ce1, −4.65 (asymmetry 0.00) at Ce2 and −3.84 (asymmetry 0.00) at Ce3. That isn't given as a value, since the f shell may be partly filled, and this calculation can't be relied on for which of its orbitals are filled.", "By Löwdin's projections, Cl1's p orbital along the axis of Vzz holds 1.90 electrons, and the two across it 1.78 each on average; Cl2's p orbital along the axis of Vzz holds 1.87 electrons, and the two across it 1.79 each on average; Cl3's p orbital along the axis of Vzz holds 1.78 electrons, and the two across it 1.88 each on average. These counts move charge from anions to cations, so they compare only between sites with like neighbours, and to about 0.03 electron. In our tests an imbalance of under 0.2 electron followed the gradient poorly.", "Where the asymmetry is near 1, Vzz's sign and axis say little.", "The remaining notes are on the crystal's structure and ground state.", "The crystal's relaxation moved far from the starting structure.", "The magnetic order is undecided, since the lowest states are too close to rank with confidence.", "The electrons with a U may settle in several states, and this is the lowest that a search found in this cell."]}, "run_times": {"this_property": ["r²SCAN+U single point with electric field gradients (26 atoms, 72 k-points, spin-polarised): 3.2 min on 16 vCPUs (Intel Xeon).", "r²SCAN+U single point (26 atoms, 72 k-points, spin-polarised): 4.9 min on 16 vCPUs (Intel Xeon).", "Together these used 2.2 vCPU-hours."]}}